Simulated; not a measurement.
{"material": "amorphous B₄₅Si₃₂N₂₃ at 2.459 g/cm³", "nominal_atomic_percent": {"B": 45.0, "N": 23.0, "Si": 32.0}, "how_its_cells_were_made": "Learned potentials (NEPs) cooled 6 melts of about 100 atoms (starting temperature 3000 to 3400 K) at 6.6 to 29 K/ps, at the stated density. Of several coolings of each, the amorphous one of lowest energy was annealed by the learned potential PET-MAD. The amorphous ones were 6 from NEP89. VASP, in r²SCAN+rVV10 without spin, then relaxed each glass's atoms at 0 K. Springs hindered gas molecules from forming while it was hot. The density is an input. So fast a quench leaves far more dangling bonds than a real film has, and the composition may really crystallise or unmix.", "caution": "Some of these results are doubtful; see the notes after them.", "cell": "Number 2 of 6. One cell's values scatter about the glass's.", "atoms_in_the_cell": {"B": 45, "N": 23, "Si": 32}, "structure": {"method": "A learned potential's quench, last relaxed in r²SCAN+rVV10 by our DFT code.", "cubic_cell_side_angstrom": 10.486, "positions_angstrom": {"B": [[8.18, 5.25, 4.92], [3.07, 5.41, 2.12], [10.22, 6.17, 8.53], [3.95, 3.98, 1.76], [10.15, 10.42, 8.82], [8.49, 6.16, 0.57], [0.74, 4.76, 8.91], [2.23, 6.66, 6.81], [4.82, 4.5, 0.31], [7.97, 0.14, 5.05], [7.64, 1.57, 7.04], [5.05, 6.25, 0.27], [7.95, 2.72, 4.94], [4.31, 1.28, 3.52], [4.41, 10.08, 1.32], [1.12, 4.27, 10.41], [3.5, 0.88, 1.91], [4.45, 1.31, 5.96], [6.92, 4.07, 3.08], [3.59, 5.71, 9.74], [3.75, 7.27, 10.39], [3.0, 5.65, 8.1], [9.06, 7.91, 6.48], [9.08, 6.37, 7.16], [2.95, 6.54, 5.25], [5.96, 0.27, 1.25], [2.89, 4.54, 0.48], [4.57, 6.39, 5.17], [8.22, 4.02, 7.0], [6.63, 6.57, 3.51], [3.9, 2.86, 6.04], [3.97, 6.82, 1.57], [9.44, 2.08, 9.91], [2.54, 6.29, 0.66], [9.8, 6.99, 10.03], [2.32, 2.03, 1.56], [3.93, 6.36, 6.79], [8.45, 7.97, 4.94], [3.62, 2.51, 2.65], [7.21, 1.47, 3.01], [8.69, 7.97, 0.46], [1.19, 5.43, 7.43], [2.18, 2.93, 0.09], [4.99, 5.34, 1.89], [7.64, 7.39, 7.63]], "N": [[5.88, 3.6, 10.25], [8.92, 5.12, 6.23], [4.79, 0.66, 4.66], [4.44, 0.22, 6.91], [8.67, 2.99, 0.22], [9.15, 5.36, 1.71], [9.09, 0.78, 9.46], [6.43, 7.85, 2.47], [6.87, 2.77, 2.39], [7.75, 4.05, 4.3], [0.35, 5.41, 4.18], [7.81, 1.42, 4.31], [7.65, 4.33, 8.24], [6.23, 5.3, 2.75], [6.83, 1.72, 8.2], [8.92, 8.79, 1.71], [6.57, 1.06, 0.23], [8.06, 9.26, 4.37], [5.86, 6.67, 4.84], [8.02, 0.25, 6.5], [8.07, 2.76, 6.36], [8.16, 6.57, 4.16], [6.81, 0.21, 2.44]], "Si": [[4.75, 9.57, 5.65], [9.93, 3.92, 1.09], [7.62, 8.6, 9.29], [0.47, 7.6, 7.33], [5.9, 7.54, 6.46], [0.57, 2.42, 4.87], [3.61, 0.23, 8.4], [1.12, 9.58, 10.18], [9.45, 9.79, 7.02], [0.22, 4.61, 5.75], [3.52, 9.25, 10.18], [0.43, 2.33, 2.51], [7.0, 2.67, 0.69], [1.37, 0.77, 7.86], [3.22, 2.43, 8.93], [9.7, 6.21, 3.14], [6.24, 3.36, 8.6], [6.74, 7.13, 0.7], [8.25, 5.78, 9.01], [7.36, 0.49, 9.35], [1.39, 9.61, 3.74], [1.22, 0.34, 1.71], [2.14, 5.29, 3.89], [0.66, 2.76, 9.06], [3.27, 8.39, 4.38], [4.27, 4.09, 7.45], [2.76, 3.1, 4.47], [0.93, 7.44, 0.58], [0.66, 0.25, 5.67], [4.6, 8.43, 2.46], [7.58, 9.21, 2.71], [10.43, 8.24, 2.5]]}}, "density": {"method": "It's an input.", "g_per_cm3": 2.46}, "pressure": {"method": "The static pressure at that density, in r²SCAN+rVV10 by our DFT code.", "known_error": "It was within 1.5 GPa of VASP's in 19 films. It depends on the quench, and isn't a prediction of a deposited film's stress.", "gpa": -0.8}, "thermal_conductivity": {"method": "Calculated by the harmonic theory of Allen and Feldman, in r²SCAN+rVV10 without spin, by our plane-wave PAW DFT code. That relaxed the cell's atoms again at its volume, to 0.003 eV/Å, and found its force constants by perturbation theory, at 500 eV and the k-point (¼, ¼, ¼). They were interpolated to 4×4×4 wavevectors. The long-ranged forces of the Born charges are left out in this cell, where the filled and empty levels at that k-point, which may be a defect's, lie within 0.5 eV, and the levels there are smeared by 0.05 eV. A mode's diffusivity sums its couplings to the others by the heat flux, and we gave that sum's delta function a Gaussian's standard deviation of 1.7 meV, which is four spacings of the lower half of the modes. The modes have Bose–Einstein statistics, and the structure is frozen at every temperature. Anharmonicity, the long free paths of sound waves, any electrons' heat and a film's interfaces are left out.", "known_error": "It failed its check, and can read far too low. For 17 films of silicon nitride, silicon and carbon at room temperature, it gave a median 0.7 of the measured value, and 0.4 to 1.0 for eight in ten. It told them apart no better than one constant does. Hydrogenated silicon came out at a third of the measured value, and a bulk diamond-like carbon at under a tenth. Three carbon films read 0.8 to 1.5 at room temperature, and 0.4 to 0.9 at 100 K.", "cautions": ["Some of these results are doubtful; see the notes after them."], "at_300_k_w_per_m_k": 0.987, "along_x_y_and_z_at_300_k_w_per_m_k": [0.777, 1.12, 1.06], "by_temperature_w_per_m_k": {"100 K": 0.41, "150 K": 0.627, "200 K": 0.788, "250 K": 0.903, "300 K": 0.987, "400 K": 1.1, "500 K": 1.16, "600 K": 1.2}, "notes_on_the_results": {"cautions": ["In this cell, halving or doubling the Gaussian changes the value at 100 K by 14%."]}}, "notes_on_the_results": {"caution": ["Some or all of this glass's cells have partly unmixed, into domains about as wide as a cell. So the values can depend on the cell's size, and needn't be a uniform glass's."]}, "run_times": ["r²SCAN+rVV10 relaxation, perturbation theory and Allen–Feldman sums in our DFT code (100 atoms): 533 s on 16 vCPUs (AMD EPYC)."]}